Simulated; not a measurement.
{"formula": "Sc2NiIr", "space_group": "P4/mmm", "property": "orbital make-up of the electronic states", "method": {"name": "r²SCAN, with Löwdin's projections of the states", "program": "our DFT code", "known_error": "In our tests on 61 crystals, our DFT code and VASP agreed within 0.05 eV on a centre and 1 point on a share nine times in ten, but another choice of orbitals often changes a share by 10 to 60% of itself, and typically moves a centre by 0.1 eV, or by 0.3 for an early metal's d and 0.7 for a metal's p."}, "notes": ["Our DFT code projects the states on free atoms' orbitals, made orthogonal by Löwdin's method, and our own script averages over energy, so counts and shares are approximate.", "A shell's centre is the mean energy of the middle 80% of its filled states, over all its element's atoms, and its marks are the means around their 10% and 90% points. Its count includes its share of the bonds, so a formally empty shell has one too.", "Energies are from the Fermi level, and states are counted down to −12 eV, or −17 for Sc 3d. A shell may have gaps between its marks, so its centre is a mean and needn't be a level. Weight in a distant band can pull a mark far out, and the centre too.", "Densities of states are of both spins, and are converged to about 5%, except beside narrow peaks and in dips. Those at the Fermi level are averaged over about 0.1 eV, so beside a steep edge they take in its tail.", "The rest of the states lies in shells that aren't named, such as most elements' outer s, or in no orbital, as between the atoms. Most metals' empty p shells aren't projected on, so their neighbours' counts and shares take in part of that weight.", "The d shell of Sc is wide enough to take in part of the neighbours' states, so its weight in the filled states and at the Fermi level can be too high.", "These states are calculated without spin–orbit coupling, which would split Ir 5d."], "values": {"filled_shells": {"Sc 3d": {"electrons_per_atom": 1.9, "centre_eV": -2.62, "lower_mark_eV": -4.4, "upper_mark_eV": -0.7}, "Ni 3d": {"electrons_per_atom": 8.9, "centre_eV": -1.97, "lower_mark_eV": -2.9, "upper_mark_eV": -1.2}, "Ir 5d": {"electrons_per_atom": 8.1, "centre_eV": -3.13, "lower_mark_eV": -4.3, "upper_mark_eV": -1.8}}, "states_at_the_fermi_level_per_eV_per_atom": 0.45, "mean_states_per_eV_per_atom_in_ranges_from_the_fermi_level": {"−1.5 to 0 eV": 0.52, "−0.3 to 0 eV": 0.5, "0 to 0.3 eV": 0.48, "0 to 1.5 eV": 0.71}, "shares_at_the_fermi_level_percent": {"Sc 3d": 37, "Ni 3d": 27, "Ir 5d": 10, "the rest": 25}, "states_at_the_fermi_level_per_eV_per_atom_of_its_element": {"Sc 3d": 0.34, "Ni 3d": 0.5, "Ir 5d": 0.19}}, "structure": {"cell": {"a": 4.525, "c": 3.161}, "sites": [["Sc", "2e", 0, 0.5, 0.5], ["Ni", "1a", 0, 0, 0], ["Ir", "1c", 0.5, 0.5, 0]], "relaxed_in": "r²SCAN", "starting_structure": "a calculated one from the Open Quantum Materials Database"}, "ground_state": {"method": "r²SCAN", "program": "our DFT code", "energy_above_hull_meV_per_atom": 16, "magnetic_order": "none"}, "notes_on_the_results": {"notes": ["Within 1.5 eV of the Fermi level the density of states, per eV and atom and averaged over about 0.1 eV, is highest (1.32) at the lower end of that range. Within 1.5 eV of the Fermi level it is lowest (0.32) at −0.70 eV.", "The remaining notes are on the crystal's structure and ground state.", "The crystal lies 16 meV per atom above another structure of this formula, one from the Materials Project in space group Fm-3m."]}, "run_times": {"this_property": ["Our DFT code, r²SCAN single point with density of states (4 atoms, 704 k-points, 4,725-point k-mesh for the density of states): 24 s on 4 vCPUs (AMD EPYC)."]}}